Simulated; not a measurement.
{"formula": "CuGaI4", "space_group": "I-4", "property": "band gap", "method": {"name": "HSE06, without phonons or spin–orbit coupling, but for the values that name the coupling", "program": "dft", "known_error": "In our tests on 80 compounds of Cu or Ag, HSE06 missed the measured gap by 0.35 eV on average, and was usually too narrow."}, "notes": ["The change that spin–orbit coupling makes to the gap is from HSE06 made self-consistent with it.", "Coordinates of k are in the reciprocal axes of the conventional cell."], "values": {"band_gap_eV": 2.76, "gap_type": "indirect", "valence_top_at": "Γ", "conduction_bottom_at": "zone-boundary point k = (0, 0, 1)", "least_direct_gap_eV": 2.92, "least_direct_gap_at": "Γ", "band_gap_with_spin_orbit_eV": 2.5, "least_direct_gap_with_spin_orbit_eV": 2.63}, "structure": {"cell": {"a": 6.07, "c": 11.472}, "sites": [["Cu", "2a", 0, 0, 0], ["Ga", "2c", 0, 0.5, 0.25], ["I", "8g", 0.2439, 0.2492, 0.3772]], "relaxed_in": "r²SCAN+rVV10", "starting_structure": "a measured one from the Crystallography Open Database"}, "ground_state": {"method": "r²SCAN+rVV10", "program": "dft", "energy_above_hull_meV_per_atom": 0, "band_gap_eV": 1.9, "band_gap_with_spin_orbit_eV": 1.73, "magnetic_order": "none"}, "run_times": {"this_property": ["HSE06 single point with band energies, 2 runs (6 atoms): 14 s (16 k-points, bands at 1 k-point) and 32 s (4×4×4 k-mesh, bands at 2 k-points) on 16 vCPUs (AMD EPYC).", "HSE06+SOC single point with band energies (6 atoms, 16 k-points, bands at 1 k-point): 96 s on 16 vCPUs (AMD EPYC).", "Together these used 38 vCPU-minutes."]}}